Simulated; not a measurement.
{"material": "amorphous SiO₂/largely crystalline HfO₂ with an oxide layer of 75% Ta and 25% Li", "family": "dipole layers between amorphous silica and largely crystalline hafnia", "design": {"dopant": "Li", "codopant": "Ta", "share": 75}, "added_cations_1e14_per_cm2": {"Li": 1.81, "Ta": 5.44}, "method": "Learned potentials made this structure. NEP89 quenched the two films, and PET-MAD relaxed them, and then, with every mass set to 25 u, melted the middle of the stack at 5000 K, held it at 3200 K for 4.5 ps, cooled it to 1400 K in 9 ps and then to 100 K, and relaxed it. r²SCAN at 500 eV (PAW, Γ point, dipole correction) then relaxed it for up to 12 steps, towards 0.12 eV/Å. Atoms tagged 0 stayed where the potentials put them, and those tagged 2 moved as one body. The undoped stacks' and crystalline oxides' values were calculated beforehand in the DFT code, with the same PAW files. A threshold shift is the vacuum step of a blank, which is the same stack with a layer of HfO₂, less this stack's.", "check_against_measurements": "This method missed its check: for six elements, differences between mean shifts were 0.32 V off, where 0.25 was allowed and predicting no change gives 0.44. That supports a large change's direction, and not its size. The other quantities are unchecked. No measured shift was compared for Li.", "limits": "There is no silicon channel, gate metal or fixed charge, and the layer was put at the interface by hand. The potentials have no explicit long-range electrostatics. PET-MAD's energies favour large dipoles more than r²SCAN's do, so it probably exaggerates differences between layers. The slab's free faces can set its gap. The melt's height is fixed by an assumed volume for each oxide, which the added thickness mostly repeats.", "note": "This is one small glass. Its step scatters from glass to glass by 0.6 to 1.2 V, depending on the layer, so only the mean of many is a prediction. A state's shares are as the DFT code divides it among the atoms, and another division would give other shares.", "zero_of_the_shifts": "The blank only adds HfO₂ to HfO₂, which should shift nothing, yet its vacuum step lies 0.26 ± 0.05 V from that of the stack with no layer, for an unknown cause. So the zero of these shifts is unsure by about that much, and those from the blank were mostly more negative than the measured ones.", "threshold_shift_of_all_cells_V": {"mean": -0.517, "standard_error": 0.08, "cells": 126, "mean_from_the_stack_with_no_layer": -0.257}, "r2SCAN": {"vacuum_step_hafnia_less_silica_eV": -0.066, "slab_gap_eV": 3.306, "highest_filled_state_shares": {"O": 0.95, "Si": 0.0, "Hf": 0.05, "Ta": 0.0, "Li": 0.0}, "lowest_empty_state_shares": {"O": 0.34, "Si": 0.01, "Hf": 0.07, "Ta": 0.59, "Li": 0.0}, "threshold_shift_V": -1.459, "largest_force_left_eV_per_angstrom": 0.095, "dopants": {"Li": {"effective_coordination_number": 3.5, "oxygen_bond_angstrom": 2.048, "share_of_its_oxygens_on_Si": 0.38, "share_of_its_oxygens_on_Hf": 0.5}, "Ta": {"effective_coordination_number": 4.85, "oxygen_bond_angstrom": 1.919, "share_of_its_oxygens_on_Si": 0.25, "share_of_its_oxygens_on_Hf": 0.5}}, "Si_O_Si_bridges": 43, "oxygens_on_one_Si": 10, "O_O_bonds": 0}, "structure_from_the_learned_potentials": {"cell_angstrom": [10.5, 10.5, 29.0], "elements": "O Si Si O O O Si O O O O Si O Si Si O Si Si O O O Si Si O O O O O O O O O Si O O O Si Si O O O Si O O O O Si O Si O Si O O O O Si O O Si Si O O Si Si O O Si O Si O O O Hf O O Hf O O Hf O O O Hf Hf Hf O O Hf O O Hf O O Hf O O O Hf O O O O O O Hf Hf O O O O O O O O O O O Hf Hf O O O O O O Hf Hf O O Hf O O Hf Hf Hf O O O O Hf O Hf Hf Hf O O O Ta Li O O O Ta O O Ta O O Ta Ta O O Li O O Ta O O", "tags": "110111100111101011111011101101111001010000000011000001100111110010010000122122112221122122111222111111122111211212221221112122122211222221111221111111111111111111111111", "positions_angstrom": [[1.34, 2.483, 9.735], [2.06, 8.291, 9.369], [0.545, 3.571, 8.84], [10.246, 2.726, 11.872], [0.019, 4.653, 9.914], [7.488, 2.556, 11.951], [6.275, 3.085, 11.026], [4.433, 6.752, 5.254], [5.133, 9.379, 5.749], [8.511, 9.318, 10.715], [4.835, 5.488, 9.536], [9.647, 5.672, 10.788], [8.327, 0.324, 12.979], [8.955, 9.348, 6.89], [4.29, 9.142, 10.981], [5.259, 4.156, 5.309], [0.733, 7.933, 12.213], [8.699, 9.374, 12.355], [10.285, 9.146, 12.665], [5.442, 1.952, 10.2], [8.584, 5.9, 14.672], [8.358, 6.497, 8.144], [2.806, 0.41, 13.139], [0.497, 4.991, 15.155], [5.285, 4.05, 11.849], [4.256, 7.725, 7.691], [8.852, 6.574, 9.693], [0.01, 6.5, 11.889], [6.817, 6.023, 8.067], [3.643, 9.784, 12.327], [8.814, 3.859, 16.368], [7.984, 8.21, 13.214], [5.983, 0.595, 9.439], [9.848, 2.943, 7.866], [9.446, 10.3, 8.104], [4.596, 7.578, 11.274], [4.066, 5.213, 5.687], [0.702, 1.722, 11.046], [5.896, 3.523, 7.72], [5.955, 1.586, 5.794], [10.474, 4.151, 5.577], [6.244, 3.152, 6.174], [1.408, 8.662, 7.927], [2.59, 8.597, 5.686], [10.284, 9.016, 5.964], [8.441, 7.936, 7.464], [9.4, 4.588, 15.05], [10.212, 0.642, 10.398], [6.064, 0.06, 6.408], [7.864, 3.404, 5.987], [1.165, 8.214, 6.394], [2.559, 4.74, 5.24], [1.379, 4.453, 7.743], [7.584, 0.846, 9.414], [1.826, 1.142, 12.054], [1.242, 4.994, 6.191], [0.971, 6.608, 6.223], [2.541, 6.718, 9.286], [8.846, 3.348, 12.358], [8.946, 10.494, 9.652], [5.621, 9.896, 10.467], [7.0, 4.068, 9.932], [9.262, 3.897, 6.652], [3.867, 6.323, 8.48], [3.276, 9.298, 9.715], [5.434, 0.229, 7.908], [4.122, 8.143, 6.093], [1.191, 8.376, 10.716], [6.134, 4.733, 8.781], [9.126, 5.378, 7.293], [7.634, 10.082, 6.251], [3.843, 5.244, 7.286], [3.275, 7.25, 18.223], [5.432, 7.657, 21.944], [5.431, 10.38, 21.75], [1.704, 8.302, 15.517], [8.932, 7.656, 21.942], [7.184, 5.17, 23.705], [6.399, 9.189, 17.175], [7.305, 9.771, 15.357], [8.934, 10.38, 21.751], [0.181, 2.73, 23.755], [8.932, 3.877, 23.332], [5.353, 5.298, 19.554], [8.272, 7.782, 15.149], [3.681, 5.171, 23.705], [8.93, 2.406, 21.942], [1.442, 10.422, 19.198], [3.681, 7.979, 23.757], [7.181, 2.729, 23.76], [8.861, 5.279, 19.558], [8.02, 1.571, 17.28], [7.275, 1.626, 20.11], [8.933, 9.126, 23.334], [0.182, 7.978, 23.756], [0.183, 10.421, 23.707], [10.359, 6.534, 19.892], [9.108, 1.626, 19.112], [0.415, 1.241, 17.796], [4.974, 6.208, 13.753], [5.893, 0.008, 18.701], [1.449, 7.253, 17.42], [2.888, 2.062, 16.363], [0.181, 5.171, 23.705], [1.932, 3.876, 23.331], [8.144, 0.908, 14.836], [6.176, 4.615, 15.843], [4.31, 3.634, 19.758], [7.182, 10.419, 23.707], [1.815, 4.314, 17.873], [10.478, 9.26, 19.17], [8.934, 5.13, 21.747], [3.837, 0.898, 20.016], [1.933, 10.379, 21.75], [5.432, 5.131, 21.749], [5.432, 2.406, 21.944], [5.21, 8.118, 18.49], [5.432, 3.877, 23.332], [7.181, 6.542, 22.231], [4.798, 10.282, 16.149], [9.484, 3.452, 19.196], [9.916, 0.258, 15.4], [1.932, 2.405, 21.942], [0.815, 2.552, 15.209], [3.682, 2.73, 23.758], [3.682, 1.29, 22.233], [5.431, 2.055, 19.348], [7.182, 7.978, 23.759], [1.931, 5.13, 21.749], [1.932, 9.126, 23.333], [8.859, 6.095, 17.783], [3.706, 6.41, 20.046], [0.181, 6.541, 22.231], [5.433, 9.127, 23.334], [0.18, 1.29, 22.232], [1.932, 7.657, 21.94], [3.682, 10.42, 23.708], [0.271, 1.225, 20.197], [1.874, 9.83, 16.964], [10.023, 7.659, 18.035], [6.445, 2.08, 15.172], [7.181, 1.291, 22.233], [3.681, 6.542, 22.231], [4.77, 9.499, 19.943], [10.206, 8.009, 15.783], [6.784, 3.934, 18.632], [8.24, 8.648, 17.486], [1.917, 3.915, 16.14], [1.399, 5.649, 13.418], [4.593, 5.73, 17.664], [3.887, 1.416, 13.844], [8.959, 3.362, 13.979], [4.602, 1.479, 15.65], [1.652, 7.619, 13.525], [2.0, 10.265, 14.441], [7.077, 3.267, 16.862], [5.279, 2.329, 17.352], [2.934, 8.96, 19.377], [4.467, 5.786, 12.009], [4.944, 6.054, 15.686], [6.328, 7.406, 15.957], [2.775, 5.375, 12.165], [2.331, 4.243, 19.899], [3.375, 4.767, 15.375], [3.546, 7.49, 16.049], [1.018, 0.877, 16.044], [7.098, 6.211, 20.121], [8.684, 4.84, 11.782]]}, "structure_after_r2SCAN": {"cell_angstrom": [10.5, 10.5, 29.0], "elements": "O Si Si O O O Si O O O O Si O Si Si O Si Si O O O Si Si O O O O O O O O O Si O O O Si Si O O O Si O O O O Si O Si O Si O O O O Si O O Si Si O O Si Si O O Si O Si O O O Hf O O Hf O O Hf O O O Hf Hf Hf O O Hf O O Hf O O Hf O O O Hf O O O O O O Hf Hf O O O O O O O O O O O Hf Hf O O O O O O Hf Hf O O Hf O O Hf Hf Hf O O O O Hf O Hf Hf Hf O O O Ta Li O O O Ta O O Ta O O Ta Ta O O Li O O Ta O O", "tags": "110111100111101011111011101101111001010000000011000001100111110010010000122122112221122122111222111111122111211212221221112122122211222221111221111111111111111111111111", "positions_angstrom": [[1.325, 2.464, 9.71], [2.043, 8.286, 9.363], [0.545, 3.571, 8.84], [10.215, 2.699, 11.849], [0.012, 4.647, 9.902], [7.438, 2.494, 11.87], [6.216, 3.064, 10.996], [4.433, 6.752, 5.254], [5.133, 9.379, 5.749], [8.445, 9.268, 10.606], [4.825, 5.469, 9.523], [9.604, 5.635, 10.771], [8.174, 0.263, 12.855], [8.955, 9.348, 6.89], [4.273, 9.12, 10.942], [5.259, 4.156, 5.309], [0.635, 7.92, 12.149], [8.574, 9.321, 12.255], [10.16, 9.109, 12.588], [5.38, 1.953, 10.147], [8.37, 5.852, 14.49], [8.358, 6.497, 8.144], [2.73, 0.352, 13.035], [0.302, 4.993, 15.004], [5.223, 4.012, 11.821], [4.256, 7.725, 7.691], [8.831, 6.561, 9.687], [-0.053, 6.471, 11.859], [6.817, 6.023, 8.067], [3.608, 9.711, 12.294], [8.616, 3.879, 16.252], [7.837, 8.144, 13.06], [5.954, 0.597, 9.434], [9.848, 2.943, 7.866], [9.446, 10.3, 8.104], [4.578, 7.552, 11.141], [4.066, 5.213, 5.687], [0.652, 1.7, 10.998], [5.896, 3.523, 7.72], [5.955, 1.586, 5.794], [10.474, 4.151, 5.577], [6.244, 3.152, 6.174], [1.408, 8.662, 7.927], [2.59, 8.597, 5.686], [10.284, 9.016, 5.964], [8.441, 7.936, 7.464], [9.212, 4.579, 14.925], [10.132, 0.647, 10.378], [6.064, 0.06, 6.408], [7.864, 3.404, 5.987], [1.165, 8.214, 6.394], [2.559, 4.74, 5.24], [1.379, 4.453, 7.743], [7.549, 0.862, 9.381], [1.777, 1.05, 11.925], [1.242, 4.994, 6.191], [0.971, 6.608, 6.223], [2.533, 6.714, 9.266], [8.787, 3.286, 12.296], [8.894, 10.488, 9.624], [5.601, 9.9, 10.46], [6.977, 4.052, 9.927], [9.262, 3.897, 6.652], [3.867, 6.323, 8.48], [3.241, 9.31, 9.695], [5.434, 0.229, 7.908], [4.122, 8.143, 6.093], [1.119, 8.36, 10.664], [6.134, 4.733, 8.781], [9.126, 5.378, 7.293], [7.634, 10.082, 6.251], [3.843, 5.244, 7.286], [3.002, 7.157, 18.026], [5.122, 7.593, 21.693], [5.121, 10.316, 21.5], [1.492, 8.295, 15.396], [8.622, 7.593, 21.692], [6.874, 5.107, 23.454], [6.143, 9.127, 16.988], [7.089, 9.7, 15.179], [8.624, 10.316, 21.5], [-0.129, 2.666, 23.504], [8.622, 3.814, 23.081], [5.08, 5.216, 19.336], [8.063, 7.723, 15.01], [3.371, 5.107, 23.454], [8.62, 2.342, 21.692], [1.219, 10.391, 19.006], [3.371, 7.915, 23.506], [6.872, 2.665, 23.51], [8.55, 5.233, 19.296], [7.826, 1.526, 17.005], [6.992, 1.577, 19.854], [8.623, 9.063, 23.083], [-0.127, 7.915, 23.506], [-0.127, 10.358, 23.457], [10.055, 6.486, 19.662], [8.856, 1.571, 18.884], [0.194, 1.238, 17.585], [4.825, 6.234, 13.596], [5.608, -0.072, 18.499], [1.184, 7.224, 17.227], [2.708, 2.059, 16.172], [-0.129, 5.108, 23.454], [1.623, 3.813, 23.081], [7.94, 0.841, 14.722], [5.942, 4.558, 15.62], [4.033, 3.554, 19.512], [6.872, 10.356, 23.457], [1.645, 4.374, 17.67], [10.238, 9.247, 18.972], [8.624, 5.067, 21.497], [3.515, 0.807, 19.762], [1.623, 10.316, 21.5], [5.123, 5.067, 21.498], [5.123, 2.342, 21.694], [4.944, 8.029, 18.292], [5.123, 3.814, 23.081], [6.872, 6.478, 21.981], [4.594, 10.251, 15.936], [9.194, 3.401, 18.962], [9.752, 0.22, 15.194], [1.623, 2.341, 21.692], [0.633, 2.548, 15.033], [3.372, 2.666, 23.507], [3.372, 1.227, 21.982], [5.135, 1.962, 19.144], [6.873, 7.915, 23.508], [1.621, 5.067, 21.498], [1.622, 9.063, 23.082], [8.566, 6.106, 17.543], [3.4, 6.295, 19.816], [-0.129, 6.477, 21.98], [5.123, 9.063, 23.083], [-0.129, 1.227, 21.981], [1.622, 7.593, 21.69], [3.372, 10.357, 23.458], [0.007, 1.2, 19.958], [1.677, 9.83, 16.812], [9.769, 7.64, 17.865], [6.253, 2.05, 14.98], [6.871, 1.227, 21.983], [3.372, 6.478, 21.98], [4.483, 9.399, 19.722], [9.977, 7.999, 15.605], [6.556, 3.931, 18.415], [7.994, 8.65, 17.324], [1.733, 3.907, 15.952], [1.369, 5.624, 13.312], [4.356, 5.658, 17.449], [3.763, 1.441, 13.652], [8.818, 3.3, 13.906], [4.424, 1.462, 15.469], [1.578, 7.605, 13.426], [1.876, 10.249, 14.306], [6.876, 3.256, 16.662], [5.099, 2.286, 17.164], [2.661, 8.861, 19.161], [4.385, 5.752, 11.867], [4.728, 6.02, 15.519], [6.11, 7.346, 15.805], [2.687, 5.356, 11.977], [2.068, 4.232, 19.668], [3.149, 4.763, 15.111], [3.317, 7.451, 15.881], [0.829, 0.874, 15.859], [6.804, 6.171, 19.885], [8.639, 4.783, 11.73]]}, "run_times": ["melt and quench of 2 cells with the learned potential PET-MAD, 64 runs (168 atoms): 2,199 to 11,601 s each on 4 vCPUs (AMD EPYC, Intel Xeon).", "r²SCAN relaxation, 127 runs (168 atoms): 124 to 690 s each on 16 vCPUs (AMD EPYC, Intel Xeon).", "HSE06 single point, 4 runs (168 atoms): 436 to 1,161 s each on 16 vCPUs (AMD EPYC, Intel Xeon)."]}